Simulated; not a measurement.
{"step": "Si2H6* + Cl* → SiH3SiH2* + HCl*", "face": "Cu(111)", "about": "Part of a network of reactions for the thermal atomic layer deposition of Cu on itself. The slab was cut from the crystal at rev-vdW-DF2's lattice (a = 3.608 Å), and is 6.2 Å thick, with its lowest 50% of atoms held. In rev-vdW-DF2's tests of this slab with Cl, CO and an adatom, a finer k-mesh than the energies' moved an energy of adsorption by up to 0.02 eV (1.4%), a wider cell (where the site was the same) by 0.03 eV (2.2%), and more held layers by 0.04 eV (3.0%), where the percentages are of those energies' mean size.", "method": "Plane-wave PAW DFT in our DFT code. rev-vdW-DF2 made the structures and vibrations, from starts that learned potentials proposed, and r²SCAN+rVV10, optB88-vdW and RPBE are single points on those structures. optB88-vdW is close kin to rev-vdW-DF2, so their agreement shows little, and RPBE has no dispersion, so it binds large fragments too weakly. A star marks what is adsorbed. Each fragment is alone in its cell on a clean face, where a film that grows is crowded and rough. Energies are electronic, with no zero-point energy unless they say so. The slab is Cu64, with its lowest 32 atoms held, in a cell of 0.90 nm² by 22.5 Å, with a dipole correction. Its k-mesh is 2×2 shifted for structures and 4×4 shifted for energies, which are extrapolated from a Gaussian smearing of 0.2 eV. Each energy had a search for lower electronic states. rev-vdW-DF2's also tested for a magnet, and the other methods have spin only where it found one. Wavenumbers are with the slab held still, so by the reduced mass the stretch of a bond to one of its atoms is too low, by up to about half where that atom is much the lighter. Reactants and products are each at their lowest found, and apart, from runs that aren't among those timed here. For a metal complex that any cycle doses, a whole silane, H2, O2, O3 and N2O, that is only among the forms in which it lands from the gas. Atoms count as bonded within 1.22 times the sum of their covalent radii plus 0.1 Å, and hollows of different stacking aren't told apart.", "search": "The learned potential PET-MAD began 18 scans and 40 guesses with the bonds half made, and refined the lowest, which it also tried at 24 other places. Another learned potential climbed from 32 copies of the lowest tops. DFT tried 4 of the lowest paths, and a lower one may exist. Moves between sites and conformers are taken to be faster than the step. One calculator jumped between all these structures, which is the likely cause of any warning on its trajectory's energy.", "known_errors": ["Against 15 barriers of small molecules on Ru, Rh, Ir and NiAl, derived from measurements (three are those of functionals that match molecular beams, one of them RPBE), the mean absolute error was 0.41 eV (46% of the mean size) in rev-vdW-DF2, 0.50 (55%) in r²SCAN+rVV10, 0.35 (39%) in optB88-vdW and 0.16 (18%) in RPBE. On average rev-vdW-DF2 put the 7 from the gas 0.56 eV (77%) too low, the 5 splittings on the surface 0.29 eV (31%) too low and the 3 recombinations 0.28 eV (22%) too high. In rev-vdW-DF2, 29 differences between them of over 0.2 eV (0.87 on average) were 58% off, and 86% had the right sign. So rev-vdW-DF2 missed our pass mark (0.2 eV and 25%, with differences under 50% off and 85% right in sign). RPBE met it. Trends between faces are barely tested. No measured case had a halogen, a precursor or a large ligand, or was on Mo or a silicide.", "A random 162 steps were searched again on PET-MAD alone, about three times as hard and from another seed. In rev-vdW-DF2 its top was over 0.1 eV lower (about 14% of a typical barrier) in 24, and that much higher in 11. Only 10 of the lower ones were converged saddles that lead to the products, and those were at most 0.5 eV lower.", "As a test of the program alone, VASP made r²SCAN+rVV10 single points on the same structures for 1099 steps of smaller fragments without spin. Its barriers differed from our DFT code's by a mean 0.004 eV (0.6% of their mean size), and by at most 0.03."], "outcome": "The top is a saddle that was converged on DFT's forces, with a negative curvature along its mode. DFT relaxations from its two sides gave the structures before and after it. Those could stop at 0.05 eV/Å, so either may be a shelf and no true minimum.", "top_above_the_reactants_eV": {"rev-vdW-DF2": 1.08, "r²SCAN+rVV10": 1.23, "optB88-vdW": 1.16, "RPBE": 1.06, "range": "0.17 eV, 15% of their mean size (0.15 eV without RPBE)"}, "reaction_energy_eV": {"rev-vdW-DF2": 0.99, "r²SCAN+rVV10": 1.25, "optB88-vdW": 1.02, "RPBE": 0.69, "range": "0.56 eV, 57% of their mean size (0.26 eV without RPBE)", "signs": "agree"}, "rates": {"about": "By transition-state theory, at kT/h over the highest in free energy of the top and the two sides, with no tunnelling, diffusion or count of equivalent paths. Where two fragments meet, a constant is per site, and is to be multiplied by both coverages. The adsorbate's atoms vibrate harmonically on a rigid slab, with imaginary modes and those under 50 cm⁻¹ raised to that, which understates the entropy of what is loosely bound.", "°C": [200, 300, 400], "forward": {"rev-vdW-DF2_zero_point_change_to_the_top_eV": -0.12, "rev-vdW-DF2_prefactor_over_the_top_at_300_°C_per_s": "6.3e+12", "log10_rate_constant_per_s": {"rev-vdW-DF2": [2.5, 4.3, 5.6], "r²SCAN+rVV10": [0.9, 3.0, 4.5], "optB88-vdW": [1.7, 3.7, 5.1], "RPBE": [2.7, 4.5, 5.8], "range": [1.8, 1.5, 1.3], "range_without_RPBE": [1.6, 1.3, 1.1]}}, "backward": {"rev-vdW-DF2_zero_point_change_to_the_top_eV": -0.06, "rev-vdW-DF2_prefactor_over_the_top_at_300_°C_per_s": "1.5e+11", "log10_rate_constant_per_s": {"rev-vdW-DF2": [10.8, 10.9, 10.9], "r²SCAN+rVV10": [12.0, 11.8, 11.7], "optB88-vdW": [10.4, 10.5, 10.6], "RPBE": [7.9, 8.4, 8.8], "range": [4.1, 3.4, 2.9], "range_without_RPBE": [1.6, 1.3, 1.1]}}}, "in_rev-vdW-DF2": {"apart": {"Si2H6*": "Si to 3 Cu (×2); H to 1 Cu (×2)", "Cl*": "Cl to 3 Cu", "HCl*": "no bond to the slab", "SiH3SiH2*": "Si to 3 Cu; H to 1 Cu (×2); Si to 2 Cu"}, "along_the_path": {"before": {"eV_against_the_top_on_the_structures_mesh": -1.03, "parting_Si5–H7_Å": 1.59, "forming_H7–Cl9_Å": 2.94, "bonded": "Si to 2 Cu; H to 1 Cu (×2); Si to 3 Cu; Cl to 3 Cu"}, "top": {"eV_against_the_top_on_the_structures_mesh": 0.0, "parting_Si5–H7_Å": 2.08, "forming_H7–Cl9_Å": 1.5, "bonded": "Si to 2 Cu; H to 1 Cu (×2); Si to 3 Cu; Cl to 1 Cu"}, "after": {"eV_against_the_top_on_the_structures_mesh": -0.17, "parting_Si5–H7_Å": 4.24, "forming_H7–Cl9_Å": 1.32, "bonded": "Si to 2 Cu; H to 1 Cu (×2); Si to 3 Cu"}}, "at_the_top": {"bonds_to_the_slab_Å": {"Si1–Cu(s)": [2.37, 2.43], "H2–Cu(s)": [1.67], "Si5–Cu(s)": [2.29, 2.35, 2.42], "H6–Cu(s)": [1.75], "Cl9–Cu(s)": [2.48]}, "own_bonds_Å": {"Si1–H2": 1.63, "Si1–H3": 1.5, "Si1–H4": 1.5, "Si1–Si5": 2.73, "Si5–H6": 1.6, "Si5–H8": 1.5, "H7–Cl9": 1.5}, "bader_charge_e": -0.17, "bader_charges_e": {"Si1": 1.8, "H2": -0.53, "H3": -0.63, "H4": -0.63, "Si5": 1.21, "H6": -0.56, "H7": 0.17, "H8": -0.59, "Cl9": -0.41}, "work_function_eV": {"clean": 5.02, "with_it": 4.83}, "d_band_centre_of_the_bonded_atoms_when_clean_eV": -2.44, "largest_move_of_a_slab_atom_Å": 0.12, "wavenumbers_cm-1": "488i 35 78 107 153 173 189 249 269 310 330 379 410 438 507 582 614 743 763 872 1096 1237 1397 1574 2075 2107 2123", "structure_Å": "Si1 0.00 0.00 2.11; H2 -1.57 -0.16 1.72; H3 -0.11 1.25 2.93; H4 0.13 -1.17 3.04; Si5 2.66 0.57 1.84; H6 2.57 2.16 1.81; H7 4.33 -0.67 1.93; H8 2.57 0.37 3.33; Cl9 5.19 -1.78 2.47; Cu(s) -1.31 -0.11 0.07; Cu(s) 1.24 -0.12 0.10; Cu(s) 3.87 -0.10 0.02; Cu(s) 2.58 2.21 0.06; Cu(s) 5.14 -2.34 0.06"}}, "run_times": ["a search for a fragment's poses with the learned potential PET-MAD (72 atoms): 480 s on 16 vCPUs (Intel Xeon).", "a search for a step's saddles with the learned potential PET-MAD (73 atoms): 977 s on 16 vCPUs (Intel Xeon).", "rev-vdW-DF2 search for a saddle and its ends in our DFT code, with the learned potential PET-MAD choosing the steps, 2 runs (73 atoms): 448 to 640 s each on 16 vCPUs (AMD EPYC, Intel Xeon).", "rev-vdW-DF2 relaxation of a slab in our DFT code (64 atoms): 33 s on 16 vCPUs (AMD EPYC).", "rev-vdW-DF2 single point on a slab in our DFT code, with a search for lower electronic states, 3 runs (64 to 73 atoms): 61 to 664 s each on 16 vCPUs (AMD EPYC, Intel Xeon).", "r²SCAN+rVV10 single point on a slab in our DFT code, with a search for lower electronic states, 2 runs (64 to 73 atoms): 156 to 548 s each on 16 vCPUs (AMD EPYC, Intel Xeon).", "optB88-vdW single point on a slab in our DFT code, with a search for lower electronic states, 2 runs (64 to 73 atoms): 51 to 283 s each on 16 vCPUs (AMD EPYC, Intel Xeon).", "RPBE single point on a slab in our DFT code, with a search for lower electronic states, 2 runs (64 to 73 atoms): 42 to 110 s each on 16 vCPUs (AMD EPYC, Intel Xeon).", "searches for saddles and their ends with a learned potential, and not DFT (73 atoms): 16 s on one shared H100.", "rev-vdW-DF2 force constants of an adsorbate by finite differences in our DFT code, 2 runs (73 atoms): 401 to 938 s each on 16 vCPUs (Intel Xeon)."]}